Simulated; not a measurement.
{"formula": "Tl2CaFeF6", "space_group": "I4/mmm", "property": "relaxed structure and formation energy", "method": {"name": "r²SCAN+U (U = 2.5 eV on Fe)", "program": "our DFT code", "known_error": "On oxides and halides with a U in our tests, it missed measured formation enthalpies by 0.03 eV per atom and volumes by 1% on average. Its competing phases and elements may have used any of our builds. Put on one zero, their energies agreed within 0.13 meV per atom in nine of ten, but about one magnetic run in fifty ended in another state."}, "notes": ["A learned potential took the relaxation's first steps, and DFT finished it. No distortion of lower symmetry was looked for, except any that an order of spins or orbitals brings, so the crystal may be unstable against one.", "The values with spin–orbit coupling rest on a further run, with no atom moved and the spins started along c. All the others leave it out. In our tests on six compounds, our DFT code and VASP differed by 0.01 eV per atom on average in the coupling's effect on the formation energy.", "The hull is built from a list of measured and predicted phases of these elements, in the same method. Most of those were relaxed by a learned potential and then loosely by DFT, which in a few left the potential's cell as it was.", "The energies of the metals with a U, and of O₂, F₂ and Cl₂, each have a shift that is fitted to measured formation enthalpies.", "In our tests on fluorides of Cr and Co, the method favoured the metal's higher valence by about 0.2 eV per metal atom, which bears on the energy above the hull.", "A label such as F1 counts that element's sites, in the structure's order.", "The formation energy is relative to hcp Tl, fcc Ca, Fe's fitted energy and F₂'s fitted energy.", "Our list of phases has no other structure of this formula, so none was compared.", "In our tests on five chlorides and bromides, the gap in r²SCAN with a U was up to 1.5 eV too narrow. We have tested no fluoride, whose gap may be several eV too narrow.", "With spin–orbit coupling a gap in r²SCAN+U is usually too narrow, so it needn't be nearer the real one than the gap without.", "r²SCAN+U can choose the wrong magnetic order, or give one to a crystal that really has none."], "caution": "Some of these results are doubtful; see the notes after them.", "values": {"formation_energy_eV_per_atom": -2.799, "energy_above_hull_meV_per_atom": 14, "band_gap_eV": 1.97, "gap_is_direct": false, "least_direct_gap_eV": 2.04, "density_g_per_cm3": 6.42, "volume_Å3_per_atom": 16.0, "magnetic_order": "ferromagnetic", "kind_of_order_is_decided_in_this_method": false, "net_moment_μB_per_formula_unit": 4.0, "formation_energy_with_spin_orbit_eV_per_atom": -2.759, "band_gap_with_spin_orbit_eV": 1.74, "dimensions_of_bonding": 3, "is_polar": false, "nearest_neighbours_Å": {"Fe–F": 2.01, "Ca–F": 2.23, "Tl–F": 3.04}, "neighbours": {"Tl": "12 F (8 at 3.04 and 4 at 3.07 Å) [TlF₁₂ cuboctahedron]", "Ca": "6 F (4 at 2.23 and 2 at 2.24 Å) [CaF₆ octahedron]", "Fe": "6 F (2 at 2.01 and 4 at 2.11 Å) [FeF₆ octahedron]", "F1": "1 Fe at 2.01 Å, 1 Ca at 2.24 Å and 4 Tl at 3.07 Å", "F2": "1 Fe at 2.11 Å, 1 Ca at 2.23 Å and 4 Tl at 3.04 Å"}, "shortest_distances_of_other_pairs_Å": {"Tl–Ca": 3.73, "Tl–Fe": 3.73}, "lowest_mixture_of_other_formulas": [{"formula": "TlFeF3", "space_group": "Cmmm", "share_of_atoms": 0.5, "formation_energy_eV_per_atom": -2.315, "structure_is_from": "the Materials Project"}, {"formula": "CaF2", "space_group": "Fm-3m", "share_of_atoms": 0.3, "formation_energy_eV_per_atom": -4.259, "structure_is_from": "the Materials Project"}, {"formula": "TlF", "space_group": "Pbcm", "share_of_atoms": 0.2, "formation_energy_eV_per_atom": -1.893, "structure_is_from": "the Materials Project"}], "energy_above_that_mixture_meV_per_atom": 14}, "structure": {"cell": {"a": 6.139, "c": 8.493}, "sites": [["Tl", "4d", 0, 0.5, 0.25], ["Ca", "2a", 0, 0, 0], ["Fe", "2b", 0, 0, 0.5], ["F", "4e", 0, 0, 0.2632], ["F", "8h", 0.2566, 0.2566, 0]], "relaxed_in": "r²SCAN+U (U = 2.5 eV on Fe)", "before_relaxation": {"source": "a calculated one from the Alexandria database", "space_group": "I4/mmm", "cell": {"a": 6.226, "c": 8.636}, "sites": [["Tl", "4d", 0, 0.5, 0.25], ["Ca", "2a", 0, 0, 0], ["Fe", "2b", 0, 0, 0.5], ["F", "4e", 0, 0, 0.2626], ["F", "8h", 0.2567, 0.2567, 0]]}}, "notes_on_the_results": {"notes": ["Another state ties with parallel spins, which are shown by convention.", "The lowest orders that were compared lie within 1 meV per magnetic atom of each other, so in this method the crystal would order only below about 10 K, if at all, unless other pairs of spins couple more strongly.", "Through its 12 F, Tl shares faces with 6 Tl, 4 Ca and 4 Fe, and corners with 12 Tl. Through its 6 F, Ca shares faces with 8 Tl, and corners with 6 Fe. Through its 6 F, Fe shares faces with 8 Tl, and corners with 6 Ca.", "The magnetic order is undecided, since the lowest states are too close to rank with confidence.", "The gap depends on the order: in r²SCAN+U and on the same k-points, another state, with opposed spins and no net moment, has a gap that is 0.06 eV wider.", "Occupations of the d shells' natural orbitals, out of 1 for each spin, with U = 2.5 eV on Fe: Fe, majority 1.00 × 4, 0.99 and minority 0.99, 0.09, 0.06, 0.03 × 2.", "The electrons with a U may settle in several states, and this is the lowest that a search found in this cell.", "The band gap is indirect, from the zone-boundary point k = (0.5, 0.5, 0) to the zone-boundary point k = (0, 0, 1). Both edges of the gap belong to the minority spin. The least direct gap within one spin lies at the zone-boundary point k = (0.5, 0.5, 0). Here k is in the reciprocal axes of the conventional cell."]}, "run_times": {"relaxation_and_ground_state": ["The learned potential PET-OMat, first guess at the structure, which DFT may not use (10 atoms): 8 s on 4 vCPUs (AMD EPYC).", "Our DFT code, r²SCAN+U single point, 11 runs: from 7 s (10 atoms, 3×3×3 k-mesh, spin-polarised, light settings) to 34 s (20 atoms, 32 k-points, spin-polarised, light settings) on 4 vCPUs (Intel Xeon), summing to 2.6 min.", "Our DFT code, r²SCAN+U search for the lowest filling of the orbitals, 2 runs (10 atoms, 16 k-points, spin-polarised, light settings): 8 to 24 s each on 4 vCPUs (Intel Xeon).", "Our DFT code, r²SCAN+U relaxation (10 atoms, 75 k-points, spin-polarised, 7 steps): 43 s on 4 vCPUs (Intel Xeon).", "Our DFT code, r²SCAN+U relaxation, 2 runs (spin-polarised, 2 steps): 8 s (10 atoms, 6×6×6 k-mesh) and 19 s (20 atoms, 108 k-points) on 16 vCPUs (Intel Xeon).", "Our DFT code, r²SCAN+U single point with band energies (10 atoms, 6×6×6 k-mesh, bands at 59 k-points, spin-polarised): 8 s on 16 vCPUs (Intel Xeon).", "Our DFT code, r²SCAN+U single point with band energies, 3 runs (10 atoms, spin-polarised): from 13 s (75 k-points, bands at 11 k-points) to 18 s (6×6×6 k-mesh, bands at 19 k-points) on 4 vCPUs (Intel Xeon), summing to 48 s.", "Our DFT code, r²SCAN+U+SOC single point with band energies (10 atoms, 75 k-points, bands at 11 k-points): 30 s on 4 vCPUs (Intel Xeon).", "Our DFT code, r²SCAN+U+SOC single point with band energies (10 atoms, 75 k-points, with a search for the band edges over many further k-points): 15 s on 16 vCPUs (Intel Xeon).", "Together these used 35 vCPU-minutes."]}}